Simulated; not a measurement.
{"formula": "MgIrPdGa", "space_group": "F-43m", "property": "Mössbauer parameters", "of": {"nucleus": "193Ir"}, "method": {"name": "r²SCAN", "program": "dft", "known_error": "In our tests its isomer shifts missed 7 measured ones by 0.12 mm/s on average, of a range of 2.5, but none was in an alloy."}, "notes": ["The parameters are for atoms at rest. They are calculated with harder PAW data than usual. Velocities are for the γ ray of 73 keV.", "The isomer shift is against Ir metal, from the density at the nucleus by a straight line that is fitted to the measured shifts of 7 sites. So few sites make the known error itself unsure, and five of them are complex ions, which we calculated in salts of our own choice.", "The values leave out spin–orbit coupling."], "caution": "The crystal's structure or ground state is in some doubt; see the notes after the results.", "structure": {"cell": {"a": 6.131}, "sites": [["Mg", "4a", 0, 0, 0], ["Ir", "4c", 0.25, 0.25, 0.25], ["Pd", "4d", 0.75, 0.75, 0.75], ["Ga", "4b", 0.5, 0.5, 0.5]], "relaxed_in": "r²SCAN", "starting_structure": "a calculated one from the Alexandria database"}, "values": {"sites": {"Ir": {"isomer_shift_mm_per_s": -0.55, "quadrupole_splitting_mm_per_s": 0}}}, "ground_state": {"method": "r²SCAN", "program": "dft", "energy_above_hull_meV_per_atom": 28, "magnetic_order": "none"}, "notes_on_the_results": {"notes": ["By Löwdin's projections, Ir's d orbitals hold 8.43 electrons. These counts move charge from anions to cations, so they compare only between sites with like neighbours, and to about 0.03 electron.", "The remaining notes are on the crystal's structure and ground state.", "Another structure of this formula, one from Alexandria in space group Pmmm, lies 28 meV per atom below the crystal."]}, "run_times": {"this_property": ["r²SCAN single point with electric field gradients, 2 runs (4 atoms, 800 eV cutoff): 42 s (19×19×19 k-mesh) and 1.9 min (26×26×26 k-mesh) on 4 vCPUs (AMD EPYC).", "r²SCAN single point (4 atoms, 15×15×15 k-mesh): 14 s on 4 vCPUs (AMD EPYC).", "Together these used 11 vCPU-minutes."]}}